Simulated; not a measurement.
{"reaction": "[MoCl(H₂O)₅]²⁺ + Cl⁻ ⇌ [MoCl₂(H₂O)₄]⁺ + H₂O", "what": "Binding of Cl⁻, to give Mo(III) with 2 × chloride, at a net charge of +1", "ligand": {"name": "chloride", "as_a_neutral_molecule": "HCl", "SMILES_without_its_movable_protons,_and_with_its_donors_numbered": "[Cl-:1]"}, "about": "An equilibrium in water at 25 °C and infinite dilution, of the sort that decides what wet etches, cleans and polishes dissolve and keep in solution. A complex here has one central atom, and is given in its lowest form found, with whatever number of bound waters that has. Ions and ligands are crossed to fill series, so many of these species would really precipitate, polymerise or react further, or form too slowly to be seen, and none of that is considered.", "series": ["Binding of Cl⁻, to give M(III) with 2 × chloride, at a net charge of +1", "Binding of L, with a charge of −1, to give Mo(III) with 2 × L, at a net charge of +1", "Binding of Cl⁻, to give Mo(III) with n × chloride, at a net charge of +3 − n"], "method": {"solvent": "There are two models of the water, both inside a continuum. The fuller one gives each solute 12 explicit outer waters, beyond any that are bound to its centre. The other has no outer waters. The continuum has no hydrogen bonds, and hydrates small or highly charged ions too weakly, so without outer waters a reaction that neutralises charge is often too favourable by many powers of ten.", "structures": "The learned potential OrbMol-v2, with a cheap continuum and corrections from DFT, searched the number of bound waters, the donors, the protons' places, the shape and the conformation. The lowest forms were then relaxed in B3LYP-D4 by PySCF, in C-PCM water with SMD's radii, with def2-SVP on H to F, def2-TZVP on heavier atoms (less the main groups' f functions), and diffuse functions on N, chalcogens and halogens. They were ranked by their free energy in ωB97M-V, the main method, less 8 kJ/mol for each bound water, which is our estimate of its gain from outer waters. The lowest was given outer waters, as were any close second and any likely form with one or two more bound waters, which may last only among outer ones. The lowest of those was then taken, by that method and the potential's vibrations, or by DFT's own where those were in doubt. It's used in every method. The model with no outer waters uses the form from which that cluster was begun, which needn't be its own lowest. Except under its clusters, a species is described below as it is with no outer waters.", "outer_waters": "The learned potential searched about 250 arrangements of the outer waters on that form, and B3LYP-D4 relaxed the whole of the likeliest cluster in which the solute keeps its protons and ligands. Its vibrations are from one-sided differences of DFT's forces, less the potential's estimate of their anharmonic error. A solute X has the chemical potential of X(H₂O)₁₂, less that of (H₂O)₁₂ at a twelfth of the liquid's concentration. One minimum so stands for the liquid's many arrangements. Bound waters may come off as it relaxes, which leaves more than 12 outer ones, and those further ones are subtracted at water's own chemical potential. The solute's conformation isn't searched again among the waters, so it may keep an inner hydrogen bond that they would really open. A free ligand, or an ion with only water's ligands, usually has the mean of two or three independent searches. Any CCSD(T) value with outer waters is ωB97M-V's, plus what CCSD(T) changes in the reaction without them, in which each proton is for this counted as H₃O⁺ less H₂O. There is none if a species has another form among the waters.", "free_energies": "All methods share the terms for nuclear motion: a rigid rotor with B3LYP-D4's unscaled harmonic vibrations, from differences of its forces, with Grimme's free-rotor entropy for modes under about 100 cm⁻¹. Small imaginary wavenumbers, which waters' nearly free turns often give, count as real. The terms include the spin's multiplicity and the symmetry number, which for a complex and its clusters is that of its donors on the nearest ideal polyhedron, halved if it's chiral and its ligand isn't. A linear complex has the whole molecule's, if that is larger. Other forms, conformers and orbital degeneracy aren't counted. Solutes are at 1 mol/L, and water is the pure liquid.", "stand_ins": "So it searched again, with a closed-shell element standing in for the centre, for the outer waters of [MoCl(H₂O)₅]²⁺, and for the outer waters of [MoCl₂(H₂O)₄]⁺. DFT relaxed both results with the real element, and the second was taken if it was clearly lower or a new form.", "energies": "Final energies are single points by PySCF, in the def2-TZVPD basis with density fitting, in SMD's continuum of water at 25 °C, with SMD18's radii for Br and I and at least 2 Å for each metal. Elements past Kr have def2's scalar-relativistic core potentials, and there is no other relativity, no spin–orbit coupling and no counterpoise correction. The second continuum is C-PCM, with 1.2 times the van der Waals radii (1.32 Å for H, and at least 2.4 Å for metals) and no surface tensions. The values in a vacuum are on the same structures. There most ions with two or more negative charges don't bind their last electrons, which only the basis holds in. Open shells are unrestricted. Several fillings of the centre's open shell were tried where its levels lie close.", "water": "With outer waters, a water molecule's chemical potential is the step from (H₂O)₁₂ to (H₂O)₁₃, by the means of about 16 searches of each. Without them, it's that of one molecule in the continuum, at 55.34 mol/L.", "properties": "Charges, spins and Wiberg's bond orders are of ωB97M-V's orbitals in SMD, in intrinsic atomic orbitals that are built on the free atoms' Hartree–Fock orbitals. The frontier levels are that calculation's too, where the lowest empty one is often a diffuse state, and the dipole is about the centre of mass.", "tests": "Of 464 species that were searched again with twice the starts, 13 came out over 14 kJ/mol lower with outer waters, which is 2.5 powers of ten in a constant, and 13 as much higher. The largest fall was 25 kJ/mol. Of 925 searches of outer waters on ions that had several, 1 ended over 25 kJ/mol above their middle one, or the lower of two. Such a stray is left out, but wouldn't be noticed in a complex with a ligand, which nearly always has only one. In 189 reactions with no outer waters, ωB97M-V/def2-QZVPPD was 2.9 kJ/mol from the main method on average (4.2% of their free energies' mean size). In 189 reactions with no outer waters, ωB97M-V by Psi4 was 0.9 kJ/mol from the main method on average (1.3% of their free energies' mean size).", "runs": "The runs below include those on rival forms, whose warnings needn't apply to the forms that are used."}, "results": [{"model": "with 12 outer waters", "equation": "[MoCl(H₂O)₅]²⁺ + Cl⁻ ⇌ [MoCl₂(H₂O)₄]⁺ + H₂O", "known_error": "Against 553 binding constants that were measured, or follow from measured constants, ωB97M-V's values with 12 outer waters were 2.5 powers of ten off on average (50% of their mean size), with a mean error of +1.8. The other methods' average misses were: PBE0-D3(BJ) 3.3, r²SCAN-D4 2.9, CCSD(T) 2.5 (on 131). Between like-charged cases that differ only in the ion or the ligand, the 2741 changes were off by 67% of their measured mean size, and 92% of the 1754 of a power of ten or more had the right sign. Within one oxidation state, the 2708 changes were off by 67% of their measured mean size, and 92% of the 1736 of a power of ten or more had the right sign. The check of ωB97M-V, whose marks were 2 powers of ten, 50% and 85%, was missed. For the 270 with a ligand that we class, like this one, as binding by one donor, the mean error was +0.3, with a standard deviation of 1.9. For the 137 with this case's charges, the mean error was +1.3, with a standard deviation of 2.0. For the 39 with this ligand, the mean error was −1.0, with a standard deviation of 2.0. Too few have this ion to give an error for those.", "scatter": "Independent searches of one solute's outer waters scatter by about 6 kJ/mol, which here is a standard deviation of about 1.5 in the value.", "log₁₀ K of binding": {"ωB97M-V": 0.4, "PBE0-D3(BJ)": 1.1, "r²SCAN-D4": 0.6}, "agreement": "The 3 methods agree in sign, and span 0.7. They share the structures and the model of the water, whose errors aren't in that spread."}, {"model": "with no outer waters", "equation": "[MoCl(H₂O)₅]²⁺ + Cl⁻ ⇌ [MoCl₂(H₂O)₄]⁺ + H₂O", "known_error": "Against 553 binding constants that were measured, or follow from measured constants, ωB97M-V's values with no outer waters were 9.3 powers of ten off on average (185% of their mean size), with a mean error of +9.3. The other methods' average misses were: PBE0-D3(BJ) 10.0, r²SCAN-D4 10.1, LC-ωPBE-D3(BJ) 10.4, CCSD(T) 9.1 (on 188). Between like-charged cases that differ only in the ion or the ligand, the 2741 changes were off by 121% of their measured mean size, and 93% of the 1754 of a power of ten or more had the right sign. Within one oxidation state, the 2708 changes were off by 120% of their measured mean size, and 93% of the 1736 of a power of ten or more had the right sign. The check of ωB97M-V, whose marks were 2 powers of ten, 50% and 85%, was missed. For the 270 with a ligand that we class, like this one, as binding by one donor, the mean error was +6.9, with a standard deviation of 5.1. For the 137 with this case's charges, the mean error was +7.7, with a standard deviation of 4.2. For the 39 with this ligand, the mean error was +8.3, with a standard deviation of 4.2. Too few have this ion to give an error for those.", "log₁₀ K of binding": {"ωB97M-V": 11.3, "PBE0-D3(BJ)": 12.1, "r²SCAN-D4": 12.2, "LC-ωPBE-D3(BJ)": 11.6}, "agreement": "The 4 methods agree in sign, and span 0.9, or 8% of ωB97M-V's value. They share the structures and the model of the water, whose errors aren't in that spread.", "in_another_continuum": {"ωB97M-V in C-PCM": 14.2}}], "free_energy's_parts_kJ_per_mol": {"ωB97M-V energy in a vacuum": -965.4, "ωB97M-V SMD solvation": 908.6, "B3LYP-D4 nuclear motion, with spin and symmetry": -7.6, "total with no outer waters": -64.3, "ωB97M-V change to the model with outer waters": 62.3, "total with 12 outer waters": -2.0}, "species": [{"species": "[MoCl(H₂O)₅]²⁺", "spin": "quartet", "spins_tried": ["quartet"], "ωB97M-V_⟨S²⟩": 3.759, "coordination_number": 6, "shape": "octahedral", "opposite_each_other": ["Cl and H₂O", "H₂O and H₂O", "H₂O and H₂O"], "bonds_to_the_centre": [{"donor": "Cl", "B3LYP-D4_lengths_Å": [2.39], "ωB97M-V_bond_orders": [0.69]}, {"donor": "H₂O", "B3LYP-D4_lengths_Å": [2.149, 2.15, 2.15, 2.152, 2.174], "ωB97M-V_bond_orders": [0.36, 0.36, 0.36, 0.36, 0.31]}], "ωB97M-V_charges_e": {"Mo": 1.47, "Cl": -0.55, "H₂O, on average": 0.22}, "ωB97M-V_spin_on_the_centre": 2.85, "most_positive_proton": {"on": "O", "ωB97M-V_charge_e": 0.451, "B3LYP-D4_bond_length_Å": 0.974}, "ωB97M-V_levels_eV": {"highest filled": -9.167, "lowest empty": 0.277}, "ωB97M-V_dipole_D": 16.89, "ωB97M-V_SMD_solvation_energy_kJ_per_mol": -1019.2, "B3LYP-D4_zero_point_energy_kJ_per_mol": 331.3, "symmetry_number": 4, "searched": {"relaxations by the learned potential": 132, "constitutions ranked by DFT": 2, "forms that DFT began to relax": 6}, "its_clusters_with_outer_waters": [{"hydrogen_bonds_given_to_the_outer_waters": 10, "hydrogen_bonds_taken_from_them": 2, "ωB97M-V_charge_on_them_e": 0.78, "B3LYP-D4_bonds_to_the_centre_Å": {"Cl": [2.425], "H₂O": [2.13, 2.14, 2.162, 2.168, 2.173]}, "ωB97M-V_chemical_potential_less_that_with_no_outer_waters_kJ_per_mol": -65.2}]}, {"species": "Cl⁻", "spin": "singlet", "ωB97M-V_most_negative_donor's_charge_e": -1.0, "ωB97M-V_levels_eV": {"highest filled": -8.9, "lowest empty": 2.17}, "ωB97M-V_dipole_D": 0.0, "ωB97M-V_SMD_solvation_energy_kJ_per_mol": -269.7, "B3LYP-D4_zero_point_energy_kJ_per_mol": 0.0, "symmetry_number": 1, "its_clusters_with_outer_waters": [{"hydrogen_bonds_given_to_the_outer_waters": 0, "hydrogen_bonds_taken_from_them": 4, "ωB97M-V_charge_on_them_e": -0.25, "ωB97M-V_chemical_potential_less_that_with_no_outer_waters_kJ_per_mol": -32.2}, {"hydrogen_bonds_given_to_the_outer_waters": 0, "hydrogen_bonds_taken_from_them": 4, "ωB97M-V_charge_on_them_e": -0.27, "ωB97M-V_chemical_potential_less_that_with_no_outer_waters_kJ_per_mol": -30.5}, {"hydrogen_bonds_given_to_the_outer_waters": 0, "hydrogen_bonds_taken_from_them": 4, "ωB97M-V_charge_on_them_e": -0.26, "ωB97M-V_chemical_potential_less_that_with_no_outer_waters_kJ_per_mol": -31.9}]}, {"species": "[MoCl₂(H₂O)₄]⁺", "spin": "quartet", "spins_tried": ["quartet"], "ωB97M-V_⟨S²⟩": 3.76, "coordination_number": 6, "shape": "octahedral", "opposite_each_other": ["Cl and Cl", "H₂O and H₂O", "H₂O and H₂O"], "bonds_to_the_centre": [{"donor": "Cl", "B3LYP-D4_lengths_Å": [2.419, 2.421], "ωB97M-V_bond_orders": [0.59, 0.59]}, {"donor": "H₂O", "B3LYP-D4_lengths_Å": [2.16, 2.16, 2.163, 2.163], "ωB97M-V_bond_orders": [0.35, 0.35, 0.35, 0.35]}], "ωB97M-V_charges_e": {"Mo": 1.34, "Cl, on average": -0.58, "H₂O, on average": 0.21}, "ωB97M-V_spin_on_the_centre": 2.82, "most_positive_proton": {"on": "O", "ωB97M-V_charge_e": 0.447, "B3LYP-D4_bond_length_Å": 0.974}, "ωB97M-V_levels_eV": {"highest filled": -8.861, "lowest empty": 0.349}, "ωB97M-V_dipole_D": 4.27, "ωB97M-V_SMD_solvation_energy_kJ_per_mol": -349.4, "B3LYP-D4_zero_point_energy_kJ_per_mol": 265.5, "symmetry_number": 8, "searched": {"relaxations by the learned potential": 132, "constitutions ranked by DFT": 4, "forms that DFT began to relax": 8}, "B3LYP-D4_harmonic_wavenumbers_cm⁻¹": "75i 41i 70 92 95 105 120 130 135 145 155 161 169 282 313 368 386 387 400 425 429 450 456 638 656 674 699 1581 1584 1590 1592 3711 3712 3714 3718 3782 3783 3783 3788", "B3LYP-D4_atoms_Å": "Mo 0.000 0.000 0.000; Cl 2.171 0.765 -0.750; Cl -2.170 -0.770 0.743; O -0.495 2.004 0.647; O -0.846 0.510 -1.924; O 0.828 -0.428 1.949; O 0.469 -1.983 -0.716; H -1.154 2.101 1.358; H 0.237 2.604 0.872; H -1.606 -0.009 -2.242; H -0.240 0.597 -2.681; H 1.785 -0.591 2.016; H 0.396 -1.107 2.497; H 0.033 -2.744 -0.292; H 1.409 -2.222 -0.803", "its_clusters_with_outer_waters": [{"hydrogen_bonds_given_to_the_outer_waters": 8, "hydrogen_bonds_taken_from_them": 4, "ωB97M-V_charge_on_them_e": 0.53, "B3LYP-D4_bonds_to_the_centre_Å": {"Cl": [2.453, 2.474], "H₂O": [2.127, 2.144, 2.156, 2.181]}, "ωB97M-V_chemical_potential_less_that_with_no_outer_waters_kJ_per_mol": -43.5}], "the_first_cluster's_B3LYP-D4_atoms_Å": "Mo 0.000 0.000 0.000; Cl 2.098 1.075 -0.751; Cl -2.076 -1.017 0.821; O -0.690 1.859 0.771; O -0.964 0.461 -1.858; O 0.990 -0.499 1.849; O 0.711 -1.888 -0.829; H -0.927 1.874 1.751; H -0.080 2.645 0.651; H -1.351 -0.337 -2.327; H -0.368 0.867 -2.551; H 1.556 -1.310 1.759; H 0.451 -0.591 2.689; H -0.001 -2.576 -0.936; H 1.416 -2.289 -0.252; O 1.280 3.469 3.384; H 1.622 4.103 4.032; H 1.892 2.683 3.413; O 2.537 -2.526 1.018; H 2.788 -3.380 1.399; H 3.374 -2.041 0.794; O 0.992 3.919 0.694; H 1.185 3.874 1.664; H 1.770 3.526 0.266; O 0.705 1.181 -3.828; H 0.978 0.235 -3.888; H 1.456 1.622 -3.401; O -1.695 -1.691 -3.261; H -1.736 -2.412 -2.599; H -0.785 -1.758 -3.619; O -1.441 -3.464 -1.100; H -1.479 -4.425 -0.978; H -1.951 -3.071 -0.366; O 1.104 -1.538 -3.625; H 1.173 -1.699 -2.660; H 1.760 -2.117 -4.042; O -1.115 2.034 3.363; H -0.879 1.152 3.728; H -0.324 2.596 3.527; O -0.256 -0.495 4.169; H 0.480 -0.422 4.824; H -0.833 -1.212 4.473; O 2.761 1.212 3.308; H 2.232 0.691 2.671; H 2.590 0.769 4.167; O 1.975 -0.074 5.702; H 2.478 -0.847 6.007; H 1.877 0.489 6.487; O 4.500 -0.817 0.332; H 5.067 -1.071 -0.413; H 3.862 -0.177 -0.046"}], "run_times": ["a search by a learned potential (OrbMol-v2, with a cheap continuum), with single points and forces by B3LYP-D4 in C-PCM water in PySCF, 2 runs (15 to 17 atoms): 148 to 162 s each on 8 vCPUs (AMD EPYC).", "relaxation of the likeliest forms by B3LYP-D4 in C-PCM water, in PySCF, 2 runs (15 to 17 atoms): 425 to 586 s each on 8 vCPUs (AMD EPYC).", "a search by a learned potential (OrbMol-v2, with a cheap continuum), with single points by B3LYP-D4 in C-PCM water in PySCF (3 atoms): 18 s on 8 vCPUs (AMD EPYC).", "relaxation of the likeliest forms by B3LYP-D4 in C-PCM water, in PySCF (3 atoms): 17 s on 4 vCPUs (AMD EPYC).", "vibrations by B3LYP-D4 in C-PCM water, in PySCF (3 atoms): 5 s on 4 vCPUs (AMD EPYC).", "def2-TZVPD single points in PySCF, in four functionals in SMD water, and in ωB97M-V also in C-PCM and a vacuum, 10 runs (1 to 17 atoms): 9 to 423 s each on 4 vCPUs (AMD EPYC, Intel Xeon).", "vibrations by B3LYP-D4 in C-PCM water, in PySCF, 2 runs (15 to 17 atoms): 327 to 369 s each on 16 vCPUs (Intel Xeon).", "a search of outer waters by a learned potential (OrbMol-v2, with a cheap continuum), 5 runs (37 to 53 atoms): 419 to 756 s each on 32 vCPUs (AMD EPYC).", "relaxation with outer waters by B3LYP-D4 in C-PCM water, in PySCF, 7 runs (37 to 53 atoms): 310 to 2,310 s each on 16 vCPUs (AMD EPYC, Intel Xeon).", "a search of outer waters by a learned potential (OrbMol-v2, with a cheap continuum), with a closed-shell stand-in for the centre, 2 runs (51 to 53 atoms): 894 to 1,111 s each on 32 vCPUs (AMD EPYC, Intel Xeon).", "vibrations with outer waters by B3LYP-D4 in C-PCM water, in PySCF, 9 runs (37 to 53 atoms): 642 to 2,153 s each on 32 vCPUs (AMD EPYC, Intel Xeon).", "def2-TZVPD single points in PySCF, in three functionals in SMD water, 2 runs (51 to 53 atoms): 2,084 to 2,104 s each on 16 vCPUs (AMD EPYC).", "single point by B3LYP-D4 in C-PCM water, in PySCF (1 atoms): 11 s on 4 vCPUs (AMD EPYC).", "def2-TZVPD single points in PySCF, in three functionals in SMD water, 3 runs (37 atoms): 535 to 639 s each on 8 vCPUs (AMD EPYC, Intel Xeon)."]}